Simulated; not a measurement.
{"formula": "TiRuRhZn", "space_group": "F-43m", "property": "Bader charges", "method": {"name": "r²SCAN, with Bader's analysis of the density", "program": "our DFT code", "known_error": "In our tests on over 100 crystals, our DFT code's and VASP's mean charges of an element differed by 0.01 e in the median, and by about 0.3 e at most, in perchlorates, where our DFT code's match a calculation with all the electrons."}, "notes": ["A Bader charge is not an oxidation state: in a salt it's usually smaller, and in an alloy it also counts how the atoms share the space.", "Our own script averages the atoms' charges, and gives any maximum of the density on a bond between two like atoms of a non-metal or metalloid to those atoms.", "Electrons between the atoms, as in an electride, count as an atom's unless the density has a maximum there."], "values": {"mean_charges_e": {"Ti": 1.5, "Ru": -0.82, "Rh": -0.95, "Zn": 0.26}, "mean_basin_volumes_Å3": {"Ti": 9.0, "Ru": 17.7, "Rh": 17.6, "Zn": 11.1}}, "structure": {"cell": {"a": 6.051}, "sites": [["Ti", "4a", 0, 0, 0], ["Ru", "4c", 0.25, 0.25, 0.25], ["Rh", "4d", 0.75, 0.75, 0.75], ["Zn", "4b", 0.5, 0.5, 0.5]], "relaxed_in": "r²SCAN", "starting_structure": "a calculated one from the Alexandria database"}, "ground_state": {"method": "r²SCAN", "program": "our DFT code", "energy_above_hull_meV_per_atom": 52, "magnetic_order": "none"}, "run_times": {"this_property": ["Our DFT code, r²SCAN single point with Bader charges (4 atoms, 16×16×16 k-mesh): 25 s on 4 vCPUs (Intel Xeon)."]}}